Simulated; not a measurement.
{"formula": "Gd3YAl4O12", "space_group": "Pm", "property": "relaxed structure and formation energy", "method": {"name": "r²SCAN", "program": "dft", "known_error": "On oxides and halides in our tests, it missed measured formation enthalpies by 0.07 eV per atom and volumes by 1% on average. Its competing phases and elements may have used any of our builds. Put on one zero, their energies agreed within 0.13 meV per atom in nine of ten, but about one magnetic run in fifty ended in another state."}, "notes": ["A learned potential took the relaxation's first steps, and DFT finished it. No distortion of lower symmetry was looked for, except any that an order of spins or orbitals brings, so the crystal may be unstable against one.", "The hull is built from a list of measured and predicted phases of these elements, in the same method. Most of those were relaxed by a learned potential and then loosely by DFT, which in a few left the potential's cell as it was.", "In our tests the cohesive energies of 22 transition metals missed by 0.4 eV per atom on average, and a compound carries its elements' errors in proportion.", "A label such as Gd1 counts that element's sites, in the structure's order.", "Our list of phases has no other structure of this formula, so none was compared.", "The gap in r²SCAN is typically 20 to 30% too narrow, by our tests.", "r²SCAN can choose the wrong magnetic order, or give one to a crystal that really has none."], "caution": "Some of these results are doubtful; see the notes after them.", "values": {"formation_energy_eV_per_atom": -3.592, "energy_above_hull_meV_per_atom": 2, "cohesive_energy_eV_per_atom": 6.82, "band_gap_eV": 4.89, "density_g_per_cm3": 6.92, "volume_Å3_per_atom": 10.32, "magnetic_order": "ferrimagnetic", "kind_of_order_is_decided_in_this_method": false, "net_moment_μB_per_formula_unit": 7.0, "dimensions_of_bonding": 3, "is_polar": true, "nearest_neighbours_Å": {"Al–O": 1.9, "Y–O": 2.27, "Gd–O": 2.29}, "neighbours": {"Gd1, Gd2 and Gd3": "10 O (8 at 2.29 to 2.62 and 2 at 2.97 to 3.00 Å) [2 more O at 3.17 to 3.21 Å]", "Y": "8 O at 2.27 to 2.60 Å [2 more O at 3.01 to 3.05 Å]", "Al1 and Al2": "6 O at 1.90 to 1.92 Å [AlO₆ octahedron]", "O1 and O2": "2 Al at 1.91 Å (155 to 156° apart) and 4 Gd (2 at 2.29 to 2.39 and 2 at 2.97 to 3.00 Å)", "O3": "2 Al at 1.90 Å (155° apart), 1 Gd at 2.29 Å and 1 Y at 2.34 Å", "O4": "2 Al at 1.90 Å (154° apart), 1 Y at 2.27 Å and 2 Gd at 2.40 and 3.00 Å", "O5": "2 Al at 1.90 and 1.92 Å (155° apart), 2 Gd at 2.32 and 2.49 Å and 1 Y at 2.60 Å", "O6": "2 Al at 1.90 and 1.91 Å (155° apart) and 3 Gd (1 at 2.32, 1 at 2.51 and 1 at 2.60 Å)", "O7": "2 Al at 1.90 and 1.91 Å (156° apart), 2 Gd at 2.33 and 2.62 Å and 1 Y at 2.47 Å", "O8": "2 Al at 1.91 and 1.92 Å (154° apart), 1 Y at 2.31 Å and 2 Gd at 2.49 and 2.62 Å"}, "shortest_distances_of_other_pairs_Å": {"Y–Al": 3.04, "Gd–Al": 3.06, "Gd–Y": 3.64, "Gd–Gd": 3.65, "Al–Al": 3.7}, "lowest_mixture_of_other_formulas": [{"formula": "GdAlO3", "space_group": "Pnma", "share_of_atoms": 0.75, "formation_energy_eV_per_atom": -3.579, "structure_is_from": "the Materials Project"}, {"formula": "YAlO3", "space_group": "Pnma", "share_of_atoms": 0.25, "formation_energy_eV_per_atom": -3.638, "structure_is_from": "the Materials Project"}], "energy_above_that_mixture_meV_per_atom": 2}, "structure": {"cell": {"a": 5.231, "b": 7.429, "c": 5.313, "beta": 90.11}, "sites": [["Gd", "1a", 0, 0, 0], ["Gd", "1a", 0.4805, 0, 0.4984], ["Gd", "1b", 0.5, 0.5, 0.5834], ["Y", "1b", 0.9805, 0.5, 0.0882], ["Al", "2c", 0.4904, 0.251, 0.041], ["Al", "2c", 0.991, 0.2508, 0.5419], ["O", "1a", 0.5653, 0, 0.0556], ["O", "1a", 0.9153, 0, 0.558], ["O", "1b", 0.0658, 0.5, 0.5207], ["O", "1b", 0.4092, 0.5, 0.0256], ["O", "2c", 0.2039, 0.2107, 0.254], ["O", "2c", 0.2785, 0.2105, 0.7532], ["O", "2c", 0.7052, 0.2907, 0.3271], ["O", "2c", 0.7798, 0.2932, 0.8306]], "relaxed_in": "r²SCAN", "before_relaxation": {"source": "a guess, made by putting other elements into another crystal's structure, and relaxing or resizing it with learned potentials", "space_group": "Pm", "cell": {"a": 5.219, "b": 7.422, "c": 5.31, "beta": 90.04}, "sites": [["Gd", "1a", 0, 0, 0], ["Gd", "1a", 0.4813, 0, 0.4977], ["Gd", "1b", 0.4998, 0.5, 0.5804], ["Y", "1b", 0.9817, 0.5, 0.0854], ["Al", "2c", 0.4909, 0.251, 0.0391], ["Al", "2c", 0.9913, 0.2508, 0.5403], ["O", "1a", 0.5638, 0, 0.0533], ["O", "1a", 0.9174, 0, 0.5564], ["O", "1b", 0.0644, 0.5, 0.5192], ["O", "1b", 0.4113, 0.5, 0.0244], ["O", "2c", 0.2041, 0.2115, 0.2524], ["O", "2c", 0.2793, 0.2114, 0.7514], ["O", "2c", 0.7053, 0.2897, 0.3253], ["O", "2c", 0.7804, 0.2928, 0.8288]]}}, "notes_on_the_results": {"notes": ["Through its 10 O, Gd1 shares faces with 2 Gd and 4 Al, edges with 2 Gd, 2 Y and 4 Al, and corners with 8 Gd. Through its 10 O, Gd2 shares faces with 2 Gd and 4 Al, edges with 4 Gd and 4 Al, and corners with 4 Gd and 4 Y. Through its 10 O, Gd3 shares faces with 1 Y and 4 Al, edges with 2 Gd, 2 Y and 4 Al, and corners with 8 Gd and 1 Y. Through its 8 O, Y shares faces with 1 Gd and 2 Al, edges with 4 Gd and 4 Al, and corners with 5 Gd and 2 Al. Through its 6 O, Al1 shares faces with 3 Gd, edges with 3 Gd and 2 Y, and corners with 6 Al (Al–O–Al 154 to 156°). Through its 6 O, Al2 shares faces with 3 Gd and 1 Y, edges with 3 Gd, and corners with 1 Y and 6 Al (Al–O–Al 154 to 156°).", "The formation energy is relative to ferromagnetic hcp Gd, hcp Y (ferromagnetic in r²SCAN, unlike the real metal; the moments lower that metal by about 40 meV per Y atom), fcc Al and O₂ molecules.", "The relaxed crystal is itself among the listed phases, one built by analogy with a form of SmGd₃Al₄O₁₂.", "The magnetic order is undecided, since the lowest states are too close to rank with confidence.", "Whether the band gap is direct is left open, since the calculated cell is nearly 2 copies of a smaller one, whose bands it folds together."]}, "run_times": {"relaxation_and_ground_state": ["The learned potential PET-OMat, first guess at the structure, which DFT may not use (20 atoms): 9 s on 4 vCPUs (AMD EPYC).", "r²SCAN single point, 8 runs (20 atoms, spin-polarised): from 29 s (54 k-points, light settings) to 61 s (54 k-points) on 4 vCPUs (Intel Xeon), summing to 5.4 min.", "r²SCAN single point, 27 runs (spin-polarised): from 7 s (40 atoms, 3×3×3 k-mesh, light settings) to 1.9 min (40 atoms, 96 k-points) on 16 vCPUs, summing to 11 min.", "r²SCAN relaxation (20 atoms, 54 k-points, spin-polarised, 5 steps): 9 s on 16 vCPUs (AMD EPYC).", "r²SCAN single point with band energies, 2 runs (20 atoms, 192 k-points, spin-polarised): 71 s (bands at 109 k-points) and 79 s (bands at 43 k-points) on 16 vCPUs (Intel Xeon).", "Together these used 4.0 vCPU-hours."]}}